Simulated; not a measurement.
{"fragment": "CH3C(C)CH3", "formula": "C4H6", "face": "W(110)", "about": "Part of a network of reactions for the thermal atomic layer deposition of W on itself. The slab was cut from the crystal at rev-vdW-DF2's lattice (a = 3.172 Å), and is 6.7 Å thick, with its lowest 50% of atoms held. In rev-vdW-DF2's tests of this slab with Cl, CO and an adatom, a finer k-mesh than the energies' moved an energy of adsorption by up to 0.04 eV (2.1%), a wider cell (where the site was the same) by 0.010 eV (0.5%), and more held layers by 0.02 eV (0.8%), where the percentages are of those energies' mean size.", "method": "Plane-wave PAW DFT. rev-vdW-DF2 made the structures and vibrations, from starts that learned potentials proposed, and r²SCAN+rVV10, optB88-vdW and RPBE are single points on those structures. optB88-vdW is close kin to rev-vdW-DF2, so their agreement shows little, and RPBE has no dispersion, so it binds large fragments too weakly. A star marks what is adsorbed. Each fragment is alone in its cell on a clean face, where a film that grows is crowded and rough. Energies are electronic, with no zero-point energy unless they say so. The slab is W64, with its lowest 32 atoms held, in a cell of 1.14 nm² by 25 Å, with a dipole correction. Its k-mesh is 3×3 for structures and 3×3 for energies, which are extrapolated from a Gaussian smearing of 0.2 eV. Each energy had a search for lower electronic states. rev-vdW-DF2's also tested for a magnet, and the other methods have spin only where it found one. Free molecules and solids were relaxed in rev-vdW-DF2 too, in cells and meshes of their own, and each method has one cutoff for them and the slab. Atoms count as bonded within 1.22 times the sum of their covalent radii plus 0.1 Å, and hollows of different stacking aren't told apart. Wavenumbers are with the slab held still, so by the reduced mass the stretch of a bond to one of its atoms is too low, by up to about half where that atom is much the lighter.", "search": "The learned potential PET-MAD relaxed 112 starts, which were made by docking it at random sites. It then tried 64 changes to the lowest. Another learned potential relaxed 144 more starts. DFT relaxed 4 of the proposed structures.", "known_errors": ["Against 9 binding energies of H, O and small molecules on Ru, Rh and Ir, derived from measurements, the mean absolute error was 0.33 eV (29% of the mean size) in rev-vdW-DF2, 0.49 (43%) in r²SCAN+rVV10, 0.33 (29%) in optB88-vdW and 0.29 (25%) in RPBE. In rev-vdW-DF2, all of them were too strong. RPBE's error is mostly that of NH₃ and two alkanes, which it binds too weakly or not at all. In rev-vdW-DF2, 7 differences between them of over 0.2 eV (0.61 on average) were 25% off, and 100% had the right sign. So rev-vdW-DF2 missed our pass mark (0.2 eV and 25%, with differences under 50% off and 85% right in sign). Trends between faces are barely tested. No measured case had a halogen, a precursor or a large ligand, or was on Mo or a compound.", "A random 75 early fragments were searched again, about three times as hard and from another seed. In rev-vdW-DF2 that found a state over 0.1 eV lower (3% of a mean formation energy) in 6 of them, by at most 0.8 eV. The larger ones among them had had about 50 to 65 starts on PET-MAD, where later ones have 112."], "formation_energy_eV": {"reaction": "4 CH4(g) → CH3C(C)CH3* + 5 H2(g)", "rev-vdW-DF2": 2.04, "r²SCAN+rVV10": 2.26, "optB88-vdW": 2.08, "RPBE": 3.36, "range": "1.32 eV, 54% of their mean size (0.22 eV without RPBE)", "signs": "agree"}, "in_rev-vdW-DF2": {"bonded": "C to 3 W; C to 1 W", "bonds_to_the_slab_Å": {"C1–W(s)": [2.11, 2.15, 2.2], "C2–W(s)": [2.44]}, "own_bonds_Å": {"C1–C2": 1.41, "C2–C3": 1.52, "C2–C7": 1.51}, "bader_charge_e": -0.99, "bader_charges_e": {"C1": -0.91, "C2": -0.11, "C3": 0.02, "C7": 0.02}, "work_function_eV": {"clean": 5.02, "with_it": 4.57}, "d_band_centre_of_the_bonded_atoms_when_clean_eV": 0.0, "largest_move_of_a_slab_atom_Å": 0.07, "wavenumbers_cm-1": "68 105 136 190 217 232 264 362 414 486 520 812 908 945 1003 1025 1145 1327 1332 1346 1369 1415 1423 1441 2722 2890 2900 2967 3005 3006", "poses_and_their_eV_above_it_on_the_structures_mesh": [["C to 3 W; C to 1 W", 0.0], ["C to 3 W; C to 1 W", 0.1]], "structure_Å": "C1 0.00 0.00 1.38; C2 -0.01 -1.02 2.35; C3 -1.20 -1.22 3.27; H4 -2.13 -0.85 2.82; H5 -1.33 -2.28 3.54; H6 -1.03 -0.66 4.21; C7 1.28 -1.51 2.96; H8 1.23 -2.57 3.26; H9 2.17 -1.38 2.30; H10 1.53 -0.91 3.86; W(s) -1.42 0.94 0.07; W(s) -0.48 -1.69 0.06; W(s) 1.35 0.93 0.04"}, "run_times": ["a search for a fragment's poses with the learned potential PET-MAD (74 atoms): 682 s on 16 vCPUs (Intel Xeon).", "relaxations with a learned potential, and not DFT (74 atoms): 22 s on one shared H100.", "rev-vdW-DF2 relaxation of a slab, 5 runs (64 to 74 atoms): 78 to 1,845 s each on 16 vCPUs (AMD EPYC, Intel Xeon).", "rev-vdW-DF2 single point on a slab, with a search for lower electronic states, 3 runs (64 to 74 atoms): 122 to 392 s each on 16 vCPUs (AMD EPYC, Intel Xeon).", "r²SCAN+rVV10 single point on a slab, with a search for lower electronic states, 2 runs (64 to 74 atoms): 151 to 296 s each on 16 vCPUs (AMD EPYC, Intel Xeon).", "optB88-vdW single point on a slab, with a search for lower electronic states, 2 runs (64 to 74 atoms): 45 to 82 s each on 16 vCPUs (AMD EPYC, Intel Xeon).", "RPBE single point on a slab, with a search for lower electronic states, 2 runs (64 to 74 atoms): 29 to 91 s each on 16 vCPUs (AMD EPYC, Intel Xeon).", "rev-vdW-DF2 force constants of an adsorbate by finite differences in the DFT code, 2 runs (74 atoms): 1,640 to 3,135 s each on 16 vCPUs (Intel Xeon)."]}